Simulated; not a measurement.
{"formula": "CH2N6O2", "space_group": "P-1", "property": "relaxed structure and formation energy", "method": {"name": "r²SCAN+rVV10", "program": "dft", "known_error": "On molecular and organic crystals with hydrogen in our tests, none with a Hubbard U, it put 14 formation energies 0.1 eV per atom below their measured enthalpies, and made volumes 5% too small, on average. Its competing phases and elements may have used any of our builds. Put on one zero, their energies agreed within 0.13 meV per atom in nine of ten, but about one magnetic run in fifty ended in another state."}, "notes": ["The hull is built from a list of measured and predicted phases of these elements, in the same method. Most of those were relaxed by a learned potential and then loosely by DFT, which in a few left the potential's cell as it was.", "The cohesive energy is relative to free atoms, and not to free molecules.", "An organic compound can lie far above the hull and still keep, since its bonds change only over high barriers.", "The groups are judged by their atoms' distances, and leave out bonds to metals.", "A label such as C1 counts that element's sites, in the structure's order.", "The formation energy is relative to graphite, H₂ molecules, O₂ molecules and N₂ molecules.", "In a crystal of molecules, the gap in r²SCAN+rVV10 was typically 35 to 45% narrower than by G₀W₀ in our tests."], "values": {"formation_energy_eV_per_atom": 0.071, "energy_above_hull_meV_per_atom": 598, "cohesive_energy_eV_per_atom": 4.19, "band_gap_eV": 3.52, "gap_is_direct": false, "least_direct_gap_eV": 3.54, "density_g_per_cm3": 1.83, "volume_Å3_per_atom": 10.71, "magnetic_order": "none", "covalent_groups_of_non_metals_per_formula_unit": {"CH2N6O2": 1}, "dimensions_of_bonding": 0, "is_polar": false, "nearest_neighbours_Å": {"H–N": 1.01, "N–N": 1.12, "O–N": 1.24, "C–N": 1.31}, "neighbours": {"C1 and C2": "3 N at 1.31 to 1.39 Å", "H1, H2, H3 and H4": "1 N at 1.01 to 1.02 Å, facing 1 O at 1.81 to 1.98 Å (N–H···O 120 to 168°)", "O1, O2, O3 and O4": "1 N at 1.24 to 1.25 Å", "N1, N2, N3 and N12": "1 C at 1.34 to 1.39 Å and 1 N at 1.24 to 1.34 Å (C–N–N 115 to 119°)", "N4 and N8": "2 N at 1.12 to 1.24 Å (171 to 172° apart)", "N5 and N11": "1 N at 1.12 Å", "N6 and N10": "2 O at 1.24 to 1.25 Å and 1 N at 1.34 Å", "N7 and N9": "2 H at 1.01 to 1.02 Å (120 to 122° apart) and 1 C at 1.31 Å"}, "lowest_mixture_of_other_formulas": [{"formula": "N2", "space_group": "P4_2/mnm", "share_of_atoms": 0.485, "formation_energy_eV_per_atom": -0.047, "structure_is_from": "the Materials Project"}, {"formula": "NH4HCO3", "space_group": "Pccn", "share_of_atoms": 0.303, "formation_energy_eV_per_atom": -0.965, "structure_is_from": "the Materials Project"}, {"formula": "C3H3O3N3", "space_group": "C2/c", "share_of_atoms": 0.121, "formation_energy_eV_per_atom": -0.711, "structure_is_from": "the Materials Project"}, {"formula": "CO2", "space_group": "Pa-3", "share_of_atoms": 0.091, "formation_energy_eV_per_atom": -1.384, "structure_is_from": "the Materials Project"}], "energy_above_that_mixture_meV_per_atom": 598}, "measured": ["Measured at an unlisted temperature: a = 7.129 Å, b = 7.943 Å, c = 9.930 Å, α = 75.11°, β = 69.42° and γ = 81.69° (Vasiliev et al., Acta Crystallographica C, 2001; COD 2011924). The relaxed volume is 7.2% smaller. In the measured cell, the relaxed fractional coordinates put every atom but H within 0.14 Å of its measured place, and every H within 0.30 Å. A measured place of H is often rough, above all where it was found with X-rays, which hardly see H and put it too near the atom that it is bonded to.", "Measured: volume 11.54 Å³/atom (293 K, diffraction)."], "structure": {"cell": {"a": 7.058, "b": 7.686, "c": 9.678, "alpha": 74.1, "beta": 69.17, "gamma": 81.3}, "sites": [["C", "2i", 0.0523, 0.4912, 0.2242], ["C", "2i", 0.2973, -0.002, 0.7493], ["H", "2i", 0.1329, 0.8271, 0.9372], ["H", "2i", 0.2037, 0.6516, 0.2792], ["H", "2i", 0.3492, 0.537, 0.1367], ["H", "2i", 0.361, 0.8926, 0.9425], ["O", "2i", 0.1522, 0.2418, 0.9628], ["O", "2i", 0.2609, 0.7893, 0.3829], ["O", "2i", 0.3653, 0.3719, 0.0111], ["O", "2i", 0.3988, 0.9612, 0.1589], ["N", "2i", 0.0281, 0.3807, 0.147], ["N", "2i", 0.1217, 0.4662, 0.6632], ["N", "2i", 0.145, 0.0016, 0.689], ["N", "2i", 0.1732, 0.096, 0.5577], ["N", "2i", 0.1741, 0.1738, 0.4411], ["N", "2i", 0.19, 0.3317, 0.0373], ["N", "2i", 0.2133, 0.5691, 0.2097], ["N", "2i", 0.2803, 0.5196, 0.6613], ["N", "2i", 0.2666, 0.8899, 0.8853], ["N", "2i", 0.4005, 0.8853, 0.2888], ["N", "2i", 0.4344, 0.5574, 0.6473], ["N", "2i", 0.4507, 0.1033, 0.6587]], "relaxed_in": "r²SCAN+rVV10", "before_relaxation": {"source": "a measured one from the Crystallography Open Database", "space_group": "P-1", "cell": {"a": 7.129, "b": 7.943, "c": 9.93, "alpha": 75.11, "beta": 69.42, "gamma": 81.69}, "sites": [["C", "2i", 0.0557, 0.484, 0.2218], ["C", "2i", 0.3003, 0.0013, 0.7474], ["H", "2i", 0.158, 0.84, 0.917], ["H", "2i", 0.206, 0.626, 0.262], ["H", "2i", 0.328, 0.535, 0.144], ["H", "2i", 0.355, 0.901, 0.923], ["O", "2i", 0.1503, 0.2466, 0.964], ["O", "2i", 0.2705, 0.7882, 0.3709], ["O", "2i", 0.3594, 0.3783, 0.0066], ["O", "2i", 0.4006, 0.9622, 0.1614], ["N", "2i", 0.0286, 0.3778, 0.1466], ["N", "2i", 0.1127, 0.4748, 0.6655], ["N", "2i", 0.1494, 0.0002, 0.689], ["N", "2i", 0.1773, 0.0967, 0.5625], ["N", "2i", 0.178, 0.1744, 0.452], ["N", "2i", 0.1882, 0.3345, 0.0355], ["N", "2i", 0.2144, 0.5596, 0.207], ["N", "2i", 0.2708, 0.5313, 0.6615], ["N", "2i", 0.2709, 0.8966, 0.8768], ["N", "2i", 0.4046, 0.8842, 0.2846], ["N", "2i", 0.4216, 0.5711, 0.6453], ["N", "2i", 0.4477, 0.1053, 0.6624]]}}, "notes_on_the_results": {"notes": ["DFT reaches this structure both by itself and after a learned potential has taken the relaxation's first steps. No distortion of lower symmetry was looked for, except any that an order of spins or orbitals brings, so the crystal may be unstable against one.", "Its volume ends 7% smaller than in the measured structure from which it began. The calculation leaves out thermal and zero-point expansion.", "The strongest bonds, judged by their lengths, form separate CH₂O₂N₆ groups, and the shortest contact between those is H–O at 1.81 Å. Between atoms other than H it is O–N at 2.81 Å.", "Learned potentials relaxed some other structures of this formula and put them higher, and DFT didn't calculate them. The nearest is in space group Pna2_1, and is estimated to lie about 80 meV per atom higher.", "The relaxed crystal is itself among the listed phases, and the Materials Project or the COD lists a sample in its space group.", "No moments survive from a start with parallel spins.", "The band gap is indirect, from the zone-boundary point k = (0.5, 0.5, 0) to Γ. The least direct gap lies at Γ. Here k is in the reciprocal axes of the conventional cell."]}, "run_times": {"relaxation_and_ground_state": ["The learned potential PET-MAD, first guess at the structure, which DFT may not use (44 atoms): 33 s on 4 vCPUs (AMD EPYC).", "r²SCAN+rVV10 single point, 2 runs (44 atoms, 24 k-points, spin-polarised): 14 to 15 s each on 16 vCPUs (AMD EPYC).", "r²SCAN+rVV10 relaxation, 4 runs (44 atoms): from 15 s (12 k-points, 5 steps) to 24 s (24 k-points, 14 steps) on 16 vCPUs (AMD EPYC), summing to 80 s.", "r²SCAN+rVV10 single point with band energies, 2 runs (44 atoms, 24 k-points): 11 s (bands at 30 k-points) and 27 s (bands at 107 k-points) on 16 vCPUs (AMD EPYC).", "Together these used 41 vCPU-minutes."]}}